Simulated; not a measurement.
{"formula": "Li3OsCl8", "space_group": "C222", "property": "Mössbauer parameters", "of": {"nucleus": "189Os"}, "method": {"name": "r²SCAN", "program": "dft", "known_error": "These runs use the DFT code's usual PAW data, as the ground state did."}, "notes": ["The parameters are for atoms at rest. Velocities are for the γ ray of 36.2 keV. The coupling is eQVzz, for the ground level's tabulated quadrupole moment Q of +860 mb (Stone, IAEA, INDC(NDS)-0833, 2021).", "The hyperfine field rests on the calculated magnetic order, leaves out its orbital and dipolar parts, which can be as large, and isn't given as a value. It has hardly been tested at this nucleus, and may be several times off.", "The isomer shift is against a source of ¹⁸⁹Ir, from the density at the nucleus by a straight line that is fitted to the measured shifts of 5 sites. So few sites, none of them in an alloy, make the known error itself unsure, and three of them are complex ions, which we calculated in salts of our own choice. We haven't compared this nucleus's calculated couplings with measured ones.", "Spin–orbit coupling is left out, which can move the gradients at and beside Os. In our tests it moved some heavy elements' by next to nothing, and Bi's in Bi₂Se₃ by over half.", "The gradients are those of the magnetic state, whose order, uneven filling of the orbitals or slight distortion can give a site a gradient or an asymmetry that the structure's symmetry forbids.", "The gradient at Os depends on how its open d shell is filled, which spin–orbit coupling, left out here, can change. In our tests on four salts of Fe with nearly degenerate d orbitals, the splittings were mostly 1.6 to 3 times too large.", "The remaining notes are on the crystal's structure and ground state.", "With spin–orbit coupling a gap in r²SCAN is usually too narrow, so it needn't be nearer the real one than the gap without.", "The magnetic orders were compared without spin–orbit coupling, which is strong on Os, and can change which is lowest.", "r²SCAN can choose the wrong magnetic order, or give one to a crystal that really has none."], "caution": "The crystal's structure or ground state is in some doubt; see the notes after the results.", "values": {"sites": {"Os": {"isomer_shift_mm_per_s": 0.22, "quadrupole_coupling_mm_per_s": -7.08, "Vzz_1e21_V_per_m2": -9.94, "asymmetry": 0.13, "Vzz_axis": "along b (towards a neighbouring Cl)", "contact_hyperfine_field_T": null}}}, "structure": {"cell": {"a": 7.433, "b": 9.917, "c": 7.502}, "sites": [["Li", "2a", 0, 0, 0], ["Li", "4k", 0.25, 0.25, 0.819], ["Os", "2d", 0, 0, 0.5], ["Cl", "4g", 0, 0.2392, 0], ["Cl", "4h", 0, 0.2309, 0.5], ["Cl", "8l", 0.2229, 0.0024, 0.7177]], "relaxed_in": "r²SCAN", "starting_structure": "a calculated one from the Alexandria database"}, "ground_state": {"method": "r²SCAN", "program": "dft", "energy_above_hull_meV_per_atom": 41, "magnetic_order": "antiferromagnetic"}, "notes_on_the_results": {"notes": ["At Os the calculation gives a contact hyperfine field of size 69.7 T.", "By Löwdin's projections in the DFT code, Os's d orbitals hold 6.15 electrons, and dxy + dx²−y² − (dxz + dyz)/2 − dz² is −0.03, with z along the axis of Vzz. These counts move charge from anions to cations, so they compare only between sites with like neighbours, and to about 0.03 electron. A positive imbalance makes Vzz more positive, but uneven p orbitals, which aren't counted, often outweigh it.", "The remaining notes are on the crystal's structure and ground state.", "Without a U, the gap in r²SCAN of a compound with moments on an open d shell can be several times too narrow."]}, "run_times": {"this_property": ["r²SCAN single point with electric field gradients (24 atoms, 72 k-points, spin-polarised): 41 s on 4 vCPUs (Intel Xeon).", "r²SCAN single point (24 atoms, 72 k-points, spin-polarised): 35 s on 16 vCPUs (Intel Xeon).", "Together these used 12 vCPU-minutes."]}}